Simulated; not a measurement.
{"material": "Na(110) on LiYF₄(112) (scheelite structure)", "family": "metal films on oxides and halides", "design": {"metal": "Na(110)", "substrate": "LiYF4(112)"}, "interface": "Na(110) on LiYF₄(112) (scheelite structure)", "metal_structure": "bcc", "model": "A clean film on a clean face, at 0 K. It is strained to a common cell with at least six of its atoms to a layer, and never to a smaller one or a multiple of that, even where the two lattices match, so it usually meets the face at many different sites. The work of adhesion is the work to part them, or twice the metal's surface energy if that is less. The contact angle follows from it by the Young–Dupré equation.", "method": "r²SCAN+rVV10 with PAW at 450 eV, in the DFT code. The learned potential PET-MAD searched for the face's reconstruction and the film's placing, and DFT relaxed the lowest that it found, with the ceramic's lower half held and the film's outer layers rigid. There is no dipole correction. Each material's crystal and surface energy, and an insulator's band edges, were calculated once beforehand, and aren't among this design's timed runs.", "check_against_measurements": {"summary": "The work of adhesion was compared with published wetting, mostly read at second hand (Harding 1970, Ogino 1973, Li 1992, Gladkikh 2015, and others). Nearly all is of liquid drops, whose works were divided by 0.78, the median ratio of the liquids' measured tensions to the calculated surface energies. On 46 pairs, changes were 0.73 J/m² off, against 0.84 for predicting none, but changes of substrate alone were no better than predicting none, and Fe, Co and Ni on silica came out about 1 J/m² too low. So the least change is supported only for a change of metal. A single contact angle, fitted to all pairs, does better, at 0.60. Pairs that reacted in the laboratory were left out, though some are allowed here, such as Ti on MgO. The angle was not scored, and the height and the barrier are unchecked. Three pairs that were found later, on Y₂O₃ and BaTiO₃, were missed by 0.4 to 0.6 J/m², and leave those figures nearly as they are. Only 16 of the listed crystals were compared, so the rest are unchecked, as are films of Sb, Bi and compounds.", "properties": {"work of adhesion": {"bar": "missed, with an error in a change of 0.73 J/m² where at most 0.45 was allowed, and 73% of signs right where 80% were needed", "least_change_taken_as_resolved": "0.8 J/m²"}}, "failed": {"a work of adhesion's change between two substrates": "an error in a change of 0.68 J/m², against a bar of 0.45 and 0.60 for predicting no change"}}, "caution": "Some of these results are doubtful; see the notes after them.", "work_of_adhesion_J_per_m2": 0.28, "work_to_part_J_per_m2": 0.28, "work_to_part_before_sides_relax_J_per_m2": 0.57, "work_to_part_by_PET_MAD_J_per_m2": 0.49, "given_back_as_sides_relax_J_per_m2": {"film": 0.09, "ceramic": 0.19}, "contact_angle_degrees": 85, "metal_surface_energy_J_per_m2": 0.26, "ceramic_surface_energy_mean_of_both_faces_J_per_m2": 0.75, "first_layer_above_highest_ceramic_atom_angstrom": 1.83, "first_layer_to_nearest_ceramic_atom": {"Na–F": {"least_angstrom": 2.26, "mean_angstrom": 2.61, "film_atoms": 11, "film_atoms_near_the_least": 9, "near_means_within_angstrom": 0.35}, "Na–Li": {"least_angstrom": 3.2, "mean_angstrom": 3.77, "film_atoms": 11, "film_atoms_near_the_least": 4, "near_means_within_angstrom": 0.35}, "Na–Y": {"least_angstrom": 3.56, "mean_angstrom": 3.79, "film_atoms": 11, "film_atoms_near_the_least": 8, "near_means_within_angstrom": 0.35}}, "in_the_top_angstrom_of_a_cell_of_the_bare_face": "4 F", "area_angstrom2": 140.8, "film_principal_strains": [0.0403, -0.018], "angle_as_laid_between_film_shortest_in_plane_bond_and_face_shortest_repeat_degrees": 10.6, "k_mesh": [4, 2, 1], "electron_barrier_with_HSE06_edges_eV": 2.07, "ceramic_HSE06_gap_on_its_mesh_eV": 10.41, "barrier_range_over_the_middle_atoms_eV": 0.94, "barrier_definition": "The bulk's HSE06 conduction edge, lined up on the electrostatic potential at the slab's middle atoms, less the slab's r²SCAN+rVV10 Fermi level. The range is the span of those atoms' line-ups. That span is between single sites of a thin, relaxed slab, and isn't the mean's error. In 173 test designs the innermost atoms alone moved the mean by at most about 0.25 eV.", "bulk_HSE06_and_r2SCAN_edges_seconds_on_16_CPUs": 134, "crystals": ["LiYF₄ is indexed in I41/a, with a = 5.135 Å, c = 10.692 Å, as DFT relaxed it. It started from the Crystallography Open Database's entry 2001129, which PET-MAD relaxed first."], "structure_relaxed_by_PET_MAD": {"cell_angstrom": [[-7.261, 0.0, 0.0], [0.0, -19.387, 0.0], [0.0, 0.0, 30.183]], "elements": ["F", "F", "F", "F", "F", "F", "F", "F", "F", "F", "F", "F", "Li", "Li", "Li", "Li", "Li", "Li", "Y", "Y", "Y", "Y", "Y", "Y", "F", "F", "F", "F", "F", "F", "F", "F", "F", "F", "F", "F", "F", "F", "F", "F", "F", "F", "F", "F", "F", "F", "F", "F", "Li", "Li", "Li", "Li", "Li", "Li", "Y", "Y", "Y", "Y", "Y", "Y", "F", "F", "F", "F", "F", "F", "F", "F", "F", "F", "F", "F", "F", "F", "F", "F", "F", "F", "F", "F", "F", "F", "F", "F", "Li", "Li", "Li", "Li", "Li", "Li", "Y", "Y", "Y", "Y", "Y", "Y", "F", "F", "F", "F", "F", "F", "F", "F", "F", "F", "F", "F", "Na", "Na", "Na", "Na", "Na", "Na", "Na", "Na", "Na", "Na", "Na", "Na", "Na", "Na", "Na", "Na", "Na", "Na", "Na", "Na", "Na", "Na", "Na", "Na", "Na", "Na", "Na", "Na", "Na", "Na", "Na", "Na", "Na", "Na", "Na", "Na", "Na", "Na", "Na", "Na", "Na", "Na", "Na", "Na"], "positions_angstrom": [[-1.198, -12.116, 5.5], [-1.198, -5.653, 5.5], [-1.198, -18.578, 5.5], [-5.635, -11.895, 5.938], [-5.635, -5.433, 5.938], [-5.635, -18.358, 5.938], [-3.721, -7.757, 5.834], [-3.721, -1.295, 5.834], [-3.721, -14.22, 5.834], [-7.106, -8.415, 6.214], [-7.106, -1.952, 6.214], [-7.106, -14.877, 6.214], [-5.363, -7.232, 6.499], [-5.363, -0.77, 6.499], [-5.363, -13.695, 6.499], [-3.734, -10.655, 6.659], [-3.734, -4.193, 6.659], [-3.734, -17.118, 6.659], [-1.832, -7.395, 6.69], [-1.832, -0.933, 6.69], [-1.832, -13.858, 6.69], [-7.234, -10.68, 6.705], [-7.234, -4.217, 6.705], [-7.234, -17.142, 6.705], [-2.033, -9.696, 6.669], [-2.033, -3.234, 6.669], [-2.033, -16.159, 6.669], [-5.236, -9.964, 7.533], [-5.236, -3.502, 7.533], [-5.236, -16.426, 7.533], [-3.098, -12.146, 7.56], [-3.098, -5.683, 7.56], [-3.098, -18.608, 7.56], [-0.351, -12.516, 7.892], [-0.351, -6.054, 7.892], [-0.351, -18.978, 7.892], [-5.026, -7.472, 8.483], [-5.026, -1.01, 8.483], [-5.026, -13.934, 8.483], [-2.23, -7.755, 8.842], [-2.23, -1.293, 8.842], [-2.23, -14.218, 8.842], [-0.229, -9.855, 8.804], [-0.229, -3.393, 8.804], [-0.229, -16.317, 8.804], [-3.422, -10.306, 9.544], [-3.422, -3.844, 9.544], [-3.422, -16.768, 9.544], [-1.815, -9.35, 9.684], [-1.815, -2.888, 9.684], [-1.815, -15.813, 9.684], [0.0, -12.582, 9.683], [0.0, -6.119, 9.683], [0.0, -19.044, 9.683], [-5.446, -9.35, 9.684], [-5.446, -2.888, 9.684], [-5.446, -15.813, 9.684], [-3.631, -12.582, 9.683], [-3.631, -6.119, 9.683], [-3.631, -19.044, 9.683], [-5.686, -11.635, 10.027], [-5.666, -5.178, 10.041], [-5.686, -18.094, 10.019], [-1.617, -12.126, 10.663], [-1.593, -5.711, 10.652], [-1.61, -18.585, 10.637], [-6.87, -7.745, 10.524], [-6.832, -1.25, 10.585], [-6.855, -14.187, 10.562], [-4.097, -7.982, 10.943], [-4.058, -1.53, 10.906], [-4.099, -14.426, 10.94], [-1.525, -9.487, 11.564], [-1.455, -3.047, 11.544], [-1.492, -15.973, 11.57], [-5.968, -9.781, 11.871], [-5.955, -3.316, 11.85], [-5.952, -16.246, 11.876], [-3.891, -11.894, 11.928], [-3.827, -5.522, 11.935], [-3.876, -18.357, 11.911], [-7.115, -12.328, 12.747], [-7.062, -5.903, 12.739], [-7.108, -18.785, 12.734], [-5.661, -11.555, 11.985], [-5.543, -5.016, 12.198], [-5.652, -18.04, 11.967], [-3.736, -8.198, 12.791], [-3.663, -1.877, 12.743], [-3.708, -14.711, 12.793], [-1.927, -11.335, 12.788], [-1.843, -4.878, 12.732], [-1.902, -17.845, 12.772], [-7.326, -8.134, 12.627], [-7.257, -1.675, 12.718], [-7.338, -14.591, 12.671], [-2.046, -7.185, 13.252], [-2.051, -0.757, 13.05], [-2.09, -13.638, 13.08], [-5.457, -7.934, 13.79], [-5.285, -1.32, 13.586], [-5.424, -14.416, 13.77], [-3.306, -9.836, 13.72], [-3.273, -3.542, 13.67], [-3.253, -16.352, 13.736], [-0.561, -9.836, 13.982], [-0.524, -3.465, 13.956], [-0.517, -16.338, 13.982], [-8.75, -12.351, 16.429], [-5.378, -9.995, 14.959], [-9.411, -8.765, 15.535], [-9.22, -15.895, 15.734], [-5.199, -13.414, 15.837], [-8.08, -19.278, 16.36], [-5.336, -16.571, 14.826], [-7.171, -22.809, 16.103], [-11.736, -20.022, 15.59], [-5.779, -26.141, 15.752], [-10.74, -23.477, 15.879], [-11.196, -11.144, 18.596], [-7.645, -9.524, 18.674], [-4.375, -7.766, 18.722], [-10.557, -14.687, 18.855], [-7.05, -13.166, 19.052], [-10.248, -18.162, 18.687], [-6.604, -16.628, 18.565], [-9.321, -21.78, 18.814], [-5.906, -20.273, 18.904], [-8.505, -25.4, 18.49], [-5.239, -23.74, 18.925], [-9.184, -12.198, 21.707], [-5.883, -10.435, 21.707], [-9.844, -8.673, 21.707], [-8.524, -15.722, 21.707], [-5.223, -13.96, 21.707], [-7.863, -19.247, 21.707], [-4.563, -17.485, 21.707], [-7.203, -22.772, 21.707], [-11.164, -21.01, 21.707], [-6.543, -26.297, 21.707], [-10.504, -24.535, 21.707], [-11.164, -11.316, 24.683], [-7.863, -9.554, 24.683], [-4.563, -7.791, 24.683], [-10.504, -14.841, 24.683], [-7.203, -13.079, 24.683], [-9.844, -18.366, 24.683], [-6.543, -16.604, 24.683], [-9.184, -21.891, 24.683], [-5.883, -20.129, 24.683], [-8.524, -25.416, 24.683], [-5.223, -23.654, 24.683]]}, "structure_relaxed_by_DFT": {"cell_angstrom": [[-7.261, 0.0, 0.0], [0.0, -19.387, 0.0], [0.0, 0.0, 30.183]], "elements": ["F", "F", "F", "F", "F", "F", "F", "F", "F", "F", "F", "F", "Li", "Li", "Li", "Li", "Li", "Li", "Y", "Y", "Y", "Y", "Y", "Y", "F", "F", "F", "F", "F", "F", "F", "F", "F", "F", "F", "F", "F", "F", "F", "F", "F", "F", "F", "F", "F", "F", "F", "F", "Li", "Li", "Li", "Li", "Li", "Li", "Y", "Y", "Y", "Y", "Y", "Y", "F", "F", "F", "F", "F", "F", "F", "F", "F", "F", "F", "F", "F", "F", "F", "F", "F", "F", "F", "F", "F", "F", "F", "F", "Li", "Li", "Li", "Li", "Li", "Li", "Y", "Y", "Y", "Y", "Y", "Y", "F", "F", "F", "F", "F", "F", "F", "F", "F", "F", "F", "F", "Na", "Na", "Na", "Na", "Na", "Na", "Na", "Na", "Na", "Na", "Na", "Na", "Na", "Na", "Na", "Na", "Na", "Na", "Na", "Na", "Na", "Na", "Na", "Na", "Na", "Na", "Na", "Na", "Na", "Na", "Na", "Na", "Na", "Na", "Na", "Na", "Na", "Na", "Na", "Na", "Na", "Na", "Na", "Na"], "positions_angstrom": [[-1.198, -12.116, 5.5], [-1.198, -5.653, 5.5], [-1.198, -18.578, 5.5], [-5.635, -11.895, 5.938], [-5.635, -5.433, 5.938], [-5.635, -18.358, 5.938], [-3.721, -7.757, 5.834], [-3.721, -1.295, 5.834], [-3.721, -14.22, 5.834], [-7.106, -8.415, 6.214], [-7.106, -1.952, 6.214], [-7.106, -14.877, 6.214], [-5.363, -7.232, 6.499], [-5.363, -0.77, 6.499], [-5.363, -13.695, 6.499], [-3.734, -10.655, 6.659], [-3.734, -4.193, 6.659], [-3.734, -17.118, 6.659], [-1.832, -7.395, 6.69], [-1.832, -0.933, 6.69], [-1.832, -13.858, 6.69], [-7.234, -10.68, 6.705], [-7.234, -4.217, 6.705], [-7.234, -17.142, 6.705], [-2.033, -9.696, 6.669], [-2.033, -3.234, 6.669], [-2.033, -16.159, 6.669], [-5.236, -9.964, 7.533], [-5.236, -3.502, 7.533], [-5.236, -16.426, 7.533], [-3.098, -12.146, 7.56], [-3.098, -5.683, 7.56], [-3.098, -18.608, 7.56], [-0.351, -12.516, 7.892], [-0.351, -6.054, 7.892], [-0.351, -18.978, 7.892], [-5.026, -7.472, 8.483], [-5.026, -1.01, 8.483], [-5.026, -13.934, 8.483], [-2.23, -7.755, 8.842], [-2.23, -1.293, 8.842], [-2.23, -14.218, 8.842], [-0.229, -9.855, 8.804], [-0.229, -3.393, 8.804], [-0.229, -16.317, 8.804], [-3.422, -10.306, 9.544], [-3.422, -3.844, 9.544], [-3.422, -16.768, 9.544], [-1.815, -9.35, 9.684], [-1.815, -2.888, 9.684], [-1.815, -15.813, 9.684], [0.0, -12.582, 9.683], [0.0, -6.119, 9.683], [0.0, -19.044, 9.683], [-5.446, -9.35, 9.684], [-5.446, -2.888, 9.684], [-5.446, -15.813, 9.684], [-3.631, -12.582, 9.683], [-3.631, -6.119, 9.683], [-3.631, -19.044, 9.683], [-5.677, -11.63, 9.97], [-5.654, -5.162, 9.788], [-5.676, -18.089, 9.96], [-1.627, -12.094, 10.538], [-1.61, -5.683, 10.567], [-1.626, -18.559, 10.525], [-6.863, -7.751, 10.469], [-6.842, -1.274, 10.519], [-6.863, -14.205, 10.508], [-4.095, -7.98, 10.897], [-4.056, -1.519, 10.852], [-4.112, -14.418, 10.896], [-1.41, -9.532, 11.491], [-1.398, -3.096, 11.485], [-1.431, -16.016, 11.502], [-5.924, -9.762, 11.821], [-5.905, -3.327, 11.818], [-5.936, -16.239, 11.814], [-3.862, -11.864, 11.849], [-3.871, -5.482, 11.86], [-3.856, -18.335, 11.836], [-7.116, -12.329, 12.559], [-7.005, -5.863, 12.563], [-7.132, -18.787, 12.527], [-5.606, -11.515, 12.071], [-5.394, -4.834, 12.697], [-5.605, -18.008, 12.062], [-3.735, -8.147, 12.786], [-3.658, -1.823, 12.707], [-3.708, -14.676, 12.8], [-1.904, -11.331, 12.791], [-1.836, -4.905, 12.723], [-1.894, -17.849, 12.768], [-7.28, -8.108, 12.614], [-7.259, -1.676, 12.688], [-7.337, -14.6, 12.666], [-2.03, -7.196, 12.922], [-2.051, -0.765, 12.78], [-2.086, -13.648, 12.776], [-5.422, -7.923, 13.741], [-5.269, -1.205, 13.425], [-5.407, -14.405, 13.69], [-3.269, -9.772, 13.582], [-3.32, -3.511, 13.508], [-3.25, -16.313, 13.614], [-0.545, -9.798, 13.914], [-0.496, -3.479, 13.865], [-0.51, -16.364, 13.903], [-8.921, -12.441, 16.356], [-5.232, -9.925, 15.098], [-9.312, -8.869, 15.584], [-9.058, -15.973, 15.787], [-5.271, -13.312, 15.789], [-8.262, -19.447, 16.311], [-5.139, -16.457, 15.038], [-7.221, -22.907, 16.065], [-11.935, -19.947, 15.561], [-5.705, -26.124, 15.814], [-10.746, -23.288, 15.812], [-11.234, -11.178, 18.617], [-7.618, -9.614, 18.649], [-4.393, -7.843, 18.777], [-10.624, -14.741, 18.777], [-7.07, -13.296, 18.942], [-10.266, -18.216, 18.668], [-6.594, -16.764, 18.54], [-9.358, -21.855, 18.856], [-5.933, -20.396, 18.834], [-8.607, -25.494, 18.229], [-5.273, -23.816, 18.855], [-9.19, -12.2, 21.697], [-5.89, -10.438, 21.697], [-9.85, -8.675, 21.697], [-8.53, -15.725, 21.697], [-5.23, -13.962, 21.697], [-7.87, -19.25, 21.697], [-4.569, -17.487, 21.697], [-7.21, -22.775, 21.697], [-11.171, -21.012, 21.697], [-6.55, -26.3, 21.697], [-10.51, -24.537, 21.697], [-11.171, -11.319, 24.673], [-7.87, -9.556, 24.673], [-4.569, -7.794, 24.673], [-10.51, -14.844, 24.673], [-7.21, -13.081, 24.673], [-9.85, -18.369, 24.673], [-6.55, -16.606, 24.673], [-9.19, -21.894, 24.673], [-5.89, -20.131, 24.673], [-8.53, -25.418, 24.673], [-5.23, -23.656, 24.673]]}, "notes_on_the_results": {"warnings": ["The first layer's atoms have moved sideways against one another by 0.8 Å in rms, so that layer has turned or rearranged under the rest of the film, and the results are for that structure. In PET-MAD this placing takes 0.49 J/m² to part, against a median of 0.48 for all 16."]}, "run_times": ["search of a film's placings with PET-MAD (152 atoms): 208 s on 16 vCPUs (AMD EPYC).", "r²SCAN+rVV10 relaxation of a slab, 5 runs (44 to 152 atoms): 28 to 852 s each on 16 vCPUs (AMD EPYC).", "r²SCAN+rVV10 levels of a slab (152 atoms): 150 s on 16 vCPUs (AMD EPYC)."]}